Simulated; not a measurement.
{"formula": "AgInSe2", "space_group": "I-42d", "property": "an insulator's quasiparticle gap, as photoemission measures it", "method": {"name": "G₀W₀, starting from the crystal as relaxed in r²SCAN+rVV10", "program": "dft", "settings": {"start": "HSE06"}, "as_run": ["G₀W₀ from HSE06, by the DFT code, on the structure that r²SCAN+rVV10 relaxed in the DFT code, with the screening's full dependence on frequency and without spin–orbit coupling or phonons."], "by_quantity": ["band gap, least direct gap: G₀W₀ from HSE06"], "in_general": "One step of many-body perturbation theory corrects a starting functional's band edges for screened exchange and correlation. Excitons, phonons and spin–orbit coupling, which usually lower absorption edges, are left out. Started from r²SCAN it averaged 0.1 eV above 24 simple solids' measured gaps, and started from HSE06 0.3, scattering by 0.2. Those tests extrapolated the basis, where this calculation takes the DFT code's correction for it, and their errors needn't hold where compact d or f levels form a band edge. The DFT code calculates the quasiparticle levels. Our own scripts extrapolate them in k-points, apply the DFT code's correction for the incomplete basis, interpolate the corrections onto the crystal's denser bands, and for heavy atoms may estimate spin–orbit coupling from its effect in r²SCAN."}, "notes": ["G₀W₀ from HSE06, by the DFT code, on the structure that r²SCAN+rVV10 relaxed in the DFT code, with the screening's full dependence on frequency and without spin–orbit coupling or phonons."], "caution": "Some of these results are doubtful; see the notes after them.", "structure": {"cell": {"a": 6.124, "c": 11.774}, "sites": [["Ag", "4a", 0, 0, 0], ["In", "4b", 0, 0, 0.5], ["Se", "8d", 0.2556, 0.25, 0.125]], "relaxed_in": "r²SCAN+rVV10", "starting_structure": "a measured one from the Crystallography Open Database"}, "values": {"band_gap_by_G₀W₀_from_HSE06_in_eV": 1.37, "least_direct_gap_by_G₀W₀_from_HSE06_in_eV": 1.37, "excess_of_the_least_direct_gap_over_the_band_gap_by_G₀W₀_from_HSE06_in_eV": 0}, "notes_on_the_results": {"notes": ["Band gap by G₀W₀: 1.37 eV, direct, at Γ.", "In HSE06, G₀W₀'s two edge states lie 0.93 eV apart. With bare exact exchange in place of HSE06's exchange and correlation they would lie 6.3 eV apart, so screening takes back 5.0 eV. The quasiparticles' weights Z are 0.77 at the top and 0.80 at the bottom.", "Convergence: 64 k-points, with the screening and the empty bands cut off at 100 eV, give an unconverged 1.06 eV between the final edge states. Extrapolating the mesh, from 32 and 64 points, changes that by +0.05 eV. The DFT code's own correction for the incomplete basis, taken from two further runs on that finer mesh, one without it and one with it and with the program's own choice of bands and screening cutoff, changes those states' separation by +0.26 eV. The numerical error is about ±0.25 eV, mostly from the basis. That error's share from the basis isn't measured for this crystal, but is taken as 40% of the correction, and at least 0.25 eV.", "The compact d levels of Ag converge very slowly with the basis in GW, so where they form a band edge, the gap rests on the DFT code's correction for that basis, and may be off by a few tenths of an eV. Spin–orbit coupling narrows r²SCAN's gap by 0.04 eV."], "on_the_method": {"caveats": ["The compact d levels of Ag converge very slowly with the basis in GW, so where they form a band edge, the gap rests on the DFT code's correction for that basis, and may be off by a few tenths of an eV.", "The numerical error is about ±0.25 eV, mostly from the basis. That error's share from the basis isn't measured for this crystal, but is taken as 40% of the correction, and at least 0.25 eV."], "uncertainty_of_the_calculation": {"band gap": "0.25 eV"}}}, "run_times": {"this_calculation": ["HSE06 ground state for G₀W₀, with its SCF unconverged (8 atoms, 32 k-points): 27 s on 16 vCPUs (Intel Xeon).", "G₀W₀@HSE06 quasiparticle energies with their ground state, 2 runs (8 atoms, 565 bands, 100 eV screening cutoff): 5.2 min (32 k-points) and 40 min (4×4×4 k-mesh) on 16 vCPUs (AMD EPYC).", "G₀W₀@HSE06 quasiparticle energies without the basis correction, with their ground state (8 atoms, 4×4×4 k-mesh, 565 bands, 100 eV screening cutoff): 62 s on 16 vCPUs (Intel Xeon).", "G₀W₀@HSE06 quasiparticle energies with the basis correction, with their ground state (8 atoms, 4×4×4 k-mesh, 354 bands, 100 eV screening cutoff): 54 s on 16 vCPUs (Intel Xeon).", "r²SCAN+rVV10 single point with band energies (8 atoms, 5×5×5 k-mesh, bands at 10 k-points): 29 s on 4 vCPUs (Intel Xeon).", "r²SCAN single point, 2 runs (8 atoms): 12 s (75 k-points) and 18 s (200 k-points) on 4 vCPUs (AMD EPYC).", "r²SCAN single point with band energies, 3 runs (8 atoms, 5×5×5 k-mesh): from 8 s (bands at 3 k-points) to 47 s (bands at 70 k-points) on 4 vCPUs, summing to 69 s.", "r²SCAN+SOC single point with band energies (8 atoms, 75 k-points, with a search for the band edges over many further k-points): 54 s on 16 vCPUs (AMD EPYC).", "Together these used 13 vCPU-hours."]}}